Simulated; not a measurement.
{"formula": "Tl2O3", "space_group": "Ia-3", "property": "relaxed structure and ground state", "method": {"name": "PBEsol", "program": "dft", "in_general": "The crystal is relaxed with density functional theory in a plane-wave PAW code, using PBEsol, a GGA functional, with spin. DFT starts from a learned potential's guess (PET-MAD or PET-OMat) where that lies near the starting structure, and from the starting structure too where the guess goes far. A few collinear magnetic orders are tried wherever a moment survives, and the relaxation keeps the starting symmetry unless such an order lowers it. All this is at 0 K, for perfectly ordered crystals, without zero-point energy, spin–orbit coupling, a Hubbard U or long-range dispersion forces."}, "values": {"volume_Å3_per_atom": 14.89, "density_g_per_cm3": 10.19, "formation_energy_eV_per_atom": -0.732, "band_gap_eV": 0.0, "magnetic_order": "none"}, "structure": {"cell": {"a": 10.6}, "sites": [["Tl", "8a", 0, 0, 0], ["Tl", "24d", 0.2833, 0, 0.25], ["O", "48e", 0.096, 0.1386, 0.6329]], "relaxed_in": "PBEsol", "starting_structure": "a measured one from the Crystallography Open Database", "before_relaxation": {"space_group": "Ia-3", "cell": {"a": 10.536}, "sites": [["Tl", "8a", 0, 0, 0], ["Tl", "24d", 0.2843, 0, 0.25], ["O", "48e", 0.1069, 0.1482, 0.6397]]}}, "measured": ["Measured at an unlisted temperature: a = 10.536 Å (Berastegui et al., Solid State Sciences 6, 433, 2004; COD 1535188). The relaxed volume is 1.8% larger. In the measured cell, the relaxed fractional coordinates put every atom within 0.17 Å of its measured place. One Tl atom's 6 nearest O in the measured crystal lie at a mean of 2.42 Å, and in the relaxed one the same atoms lie at a mean of 2.28 Å. Either the calculation or the measurement may be at fault, since published coordinates are often much less sure than the cell."], "notes_on_the_results": {"notes": ["Relaxed Tl₂O₃: space group Ia-3, 40 atoms in the primitive cell, 14.89 Å³ per atom, 10.19 g/cm³", "Neighbours: Tl1 has 6 O at 2.28 Å [TlO₆ octahedron, angles 80 to 100°]. Tl2 has 6 O (2 at 2.23 and 4 at 2.31 Å). O has 4 Tl (1 at 2.23, 1 at 2.28 and 2 at 2.31 Å). The shortest Tl–Tl distance is 3.51 Å.", "DFT ends in this structure both from the starting structure and from a learned potential's guess.", "Formation energy: −0.732 eV per atom, from hcp Tl (space group P6_3/mmc) and O₂ molecules.", "Magnetism: no moments survive from a start with parallel spins.", "Band gap (PBEsol): none, or under 0.05 eV, as the valence and conduction bands touch or nearly do. The density of states at the Fermi level, averaged over about 0.1 eV, is 0.08 per eV per atom."]}, "run_times": {"this_calculation": ["The learned potential PET-MAD, first guess at the structure, which DFT may not use (40 atoms): 13 s on 4 vCPUs (Intel Xeon).", "PBEsol single point, 4 runs (40 atoms): from 11 s (32 k-points, light settings) to 16 s (32 k-points, spin-polarised, light settings) on 4 vCPUs (AMD EPYC), summing to 57 s.", "PBEsol single point (40 atoms, 6×6×6 k-mesh): 14 s on 16 vCPUs (Intel Xeon).", "PBEsol relaxation, 2 runs (40 atoms): 10 s (3×3×3 k-mesh, 5 steps) and 12 s (4×4×4 k-mesh, 4 steps) on 16 vCPUs.", "PBEsol single point with band energies (40 atoms, 5×5×5 k-mesh, bands at 38 k-points): 17 s on 16 vCPUs (Intel Xeon).", "Together these used 19 vCPU-minutes."]}}